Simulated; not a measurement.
{"formula": "Sc5Ir6Al", "space_group": "Immm", "property": "optical response and colour of a metal", "method": {"name": "r²SCAN", "program": "dft", "known_error": "In our tests on 21 metals, its reflectance near 633 nm missed the measured one by 4 percentage points in the median, but by 19 to 28 in copper, TiN and AuAl₂, and in an earlier test by 38 in VN."}, "notes": ["The spectrum is that of independent particles, without local fields or spin–orbit coupling. The free electrons' damping isn't calculated, but taken as 0.1 eV. The transitions between bands are smeared by 0.1 eV, and their lifetimes, which would smooth peaks and dips, are left out.", "A reflectance is a flat surface's at normal incidence, and the colour is that of its mirror reflection in daylight. They and ε are means over polarisations. The film is free-standing and has that mean ε, and the sunlight is AM1.5G. The sphere is far smaller than the wavelength, and a value for a range is a mean over photon energy. The dip is the lowest clear local minimum from 390 to 750 nm, and its place is only rough.", "The lowest plasmon is taken as the first energy at which ε₁ rises through zero with an ε₂ under 2, or under 5 if that zero is sharp. The strongest peak of energy loss can lie far higher. Over 8 eV ε₁ often grazes zero, so the plasmon can be many eV wide, and another zero could have counted. Its energy hasn't been tested against measurement."], "values": {"unscreened_plasma_energy_of_free_electrons_eV": 2.19, "least_unscreened_plasma_energy_over_polarisations_eV": 2.11, "polarisation_of_plasmon_and_onset": "none, as they are those of the mean ε", "lowest_plasmon_eV": 13.87, "interband_onset_eV": null, "reflectance_percent": {"450 nm": 35, "550 nm": 53, "633 nm": 60, "650 nm": 61}, "permittivity_at_633_nm": {"ε1": -6.8, "ε2": 15}, "dip_in_reflectance": {"wavelength_nm": 400, "reflectance_percent": 31}, "interband_ε2": {"0.5 eV": 107, "0.75 eV": 103, "1 eV": 63, "1.25 eV": 43, "1.5 eV": 29, "2 eV": 15, "3 eV": 7.8, "5 eV": 18}, "plasmonic_quality_−ε1/ε2_at_633_nm": 0.45, "colour_CIELAB": {"L*": 78, "a*": 1, "b*": 19, "C*": 19}, "sunlight_absorbed_by_an_opaque_piece_percent": 39, "daylight_through_a_10_nm_film_percent": 35, "width_of_hyperbolic_range_eV": 0.0, "absorption_of_a_small_sphere_in_water_um2_per_um3": {"400 to 700 nm": 21, "700 to 1350 nm": 3.9}, "mean_interband_ε2_from_800_to_2500_nm": 68}, "structure": {"cell": {"a": 4.49, "b": 6.352, "c": 13.474}, "sites": [["Sc", "2a", 0, 0, 0], ["Sc", "4i", 0, 0, 0.3359], ["Sc", "4j", 0.5, 0, 0.1669], ["Ir", "4h", 0, 0.2445, 0.5], ["Ir", "8l", 0, 0.2534, 0.1643], ["Al", "2d", 0.5, 0, 0.5]], "relaxed_in": "r²SCAN", "starting_structure": "a calculated one from the Alexandria database"}, "ground_state": {"method": "r²SCAN", "program": "dft", "energy_above_hull_meV_per_atom": 17, "magnetic_order": "none"}, "notes_on_the_results": {"notes": ["The free electrons' plasma energy is 2.19 eV (2.2 along a, 2.1 along b and 2.2 along c). The mean ε₁ first rises through zero at 0.15 eV, but with an ε₂ of 172 that is too damped to count as a plasmon. The lowest zero that is sharp, or has little loss, is the plasmon at 13.87 eV.", "Up to 8 eV, the mean ε₂ of the transitions between bands has local peaks of 107 at 0.5 eV and 18 at 5.0 eV. It is already over 1 at 0.3 eV, the lowest energy that is looked at, so no onset is given. A clear window, in which it stays under 1 just above the plasmon, is looked for only where the plasmon lies under 5 eV.", "Between 0.5 and 5 eV, a small sphere of it in water absorbs with its most prominent peak at 2.48 eV, where its cross-section for each volume is 29 μm² per μm³ and ε is −1.1 + 7.6i for the polarisation that absorbs most. The sphere's plasmon needs ε₁ near −3.5 and a small ε₂.", "From 0.66 eV to 0.84 eV, ε₁ is negative for one polarisation and positive for another, and that is the widest of several such stretches. But to count as hyperbolic it has to be larger in size than ε₂ in both, and no such range is 0.05 eV wide. Within that stretch it comes nearest at 0.76 eV, where ε is 22 + 109i along a, −21 + 98i along b and 21 + 104i along c.", "The remaining notes are on the crystal's structure and ground state.", "Spin–orbit coupling takes the ground state's density of states at the Fermi level from 0.10 to 0.08 per eV per atom."]}, "run_times": {"this_property": ["r²SCAN single point with independent-particle optics (12 atoms, 320 k-points, 160-point k-mesh for the optics, 195 bands, k·p interpolation between the k-points): 3.0 min on 4 vCPUs (AMD EPYC)."]}}